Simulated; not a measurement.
{"formula": "CuAl3P2Se2", "space_group": "P-4m2", "property": "core-level shift in X-ray photoemission", "of": {"line": "Al 2p", "reference": "aluminium, in space group 225"}, "method": {"name": "r²SCAN without spin–orbit coupling, with a core electron taken out of one atom in a supercell of 64 atoms, and the valence electrons relaxed (ΔSCF). Our own script subtracts the reference crystal's result", "program": "VASP 6.6.1, with our DFT code and pydefect 0.10.1 for a charged supercell's images", "known_error": "In our tests on 31 lines of mostly covalent crystals with a gap and no oxygen or halogen, it missed the measured shifts by 0.3 eV on average, usually too high, and by about 0.9 in diamond, AlN and ZnS, while in ionic oxides most shifts were about 1 eV too high."}, "notes": ["The hole leaves the supercell charged. The screening part includes a correction of +0.26 eV for its periodic images, with the electrons' permittivity of 7.1 to 7.4 that our DFT code gives in r²SCAN.", "Counted from the valence band's top, as the known error's measurements of such crystals are too, a shift tells as much of that top as of the atom's charge. Counted from the Fermi level, as most spectra are, the line would lie higher by up to that top's real distance from the conduction band. The top is r²SCAN's, whose error differs between kinds of state, so a small shift between two crystals with unlike tops may be the functional's.", "The sites of Al are numbered as the structure lists them, and a value without a site is the mean over its atoms.", "A positive shift is a higher binding energy than the reference's. The initial-state part is from the level's depth in the ground state, and the screening part is positive where the hole is screened less well than in the reference. Satellites, vibrations and surfaces are left out.", "The level's depth is from the crystal's own cell, and the screening part from two runs of the supercell with the same settings, with the hole and without. There the hole's atom is a species of its own, and the others may have softer PAW files.", "The reference was calculated at its measured structure.", "The remaining notes are on the crystal's structure and ground state.", "r²SCAN puts Cu's and Ag's filled d levels too high, so such a compound's gap is typically 0.6 to 1.1 eV too narrow, and can close."], "values": {"binding_energy_from_the_valence_band_top_eV": 73.71, "binding_energy_shift_eV": 1.01, "initial_state_part_eV": 0.2, "screening_part_eV": 0.81, "binding_energy_from_the_valence_band_top_by_site_eV": {"Al1": 73.52, "Al2": 73.8}, "binding_energy_shift_by_site_eV": {"Al1": 0.81, "Al2": 1.1}, "initial_state_part_by_site_eV": {"Al1": 0.0, "Al2": 0.3}, "screening_part_by_site_eV": {"Al1": 0.82, "Al2": 0.8}, "counted_from": "the valence band's top", "reference_counted_from": "the Fermi level"}, "structure": {"cell": {"a": 3.891, "c": 11.126}, "sites": [["Cu", "1a", 0, 0, 0], ["Al", "1d", 0, 0, 0.5], ["Al", "2f", 0.5, 0.5, 0.2558], ["P", "2g", 0, 0.5, 0.3773], ["Se", "2g", 0, 0.5, 0.8731]], "relaxed_in": "r²SCAN", "starting_structure": "a calculated one, made by putting other elements into a structure from the Materials Project or the Crystallography Open Database and relaxing it with the learned potential PET-OMat"}, "ground_state": {"method": "r²SCAN", "program": "our DFT code", "energy_above_hull_meV_per_atom": 6, "magnetic_order": "none"}, "run_times": {"this_property": ["Our DFT code, r²SCAN DFPT permittivity and Born charges with their ground state (8 atoms, 196 k-points, further k-points of its own for the field's response): 20 s on 16 vCPUs (AMD EPYC).", "pydefect, image-charge correction: 2 s on 4 vCPUs (AMD EPYC).", "Its runs, timed or not, include those on its reference."]}}